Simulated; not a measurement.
{"formula": "TaNiAu", "space_group": "C2/m", "property": "optical response and colour of a metal", "method": {"name": "r²SCAN", "program": "dft", "known_error": "In our tests on 21 metals, its reflectance near 633 nm missed the measured one by 4 percentage points in the median, but by 19 to 28 in copper, TiN and AuAl₂, and in an earlier test by 38 in VN."}, "notes": ["The spectrum is that of independent particles, without local fields or spin–orbit coupling. The free electrons' damping isn't calculated, but taken as 0.1 eV. The transitions between bands are smeared by 0.1 eV, and their lifetimes, which would smooth peaks and dips, are left out.", "A reflectance is a flat surface's at normal incidence, and the colour is that of its mirror reflection in daylight. They and ε are means over polarisations. The film is free-standing and has that mean ε, and the sunlight is AM1.5G. The sphere is far smaller than the wavelength, and a value for a range is a mean over photon energy.", "r²SCAN puts the filled d bands of Au too high, so any transitions from them begin too low, in a true metal by some tenths of an eV.", "The lowest plasmon is taken as the first energy at which ε₁ rises through zero with an ε₂ under 2, or under 5 if that zero is sharp. The strongest peak of energy loss can lie far higher. Over 8 eV ε₁ often grazes zero, so the plasmon can be many eV wide, and another zero could have counted. Its energy hasn't been tested against measurement."], "values": {"unscreened_plasma_energy_of_free_electrons_eV": 3.98, "least_unscreened_plasma_energy_over_polarisations_eV": 2.88, "polarisation_of_plasmon_and_onset": "in the direction in which the crystal conducts best", "lowest_plasmon_eV": 13.77, "interband_onset_eV": null, "reflectance_percent": {"450 nm": 56, "550 nm": 51, "633 nm": 52, "650 nm": 52}, "permittivity_at_633_nm": {"ε1": 12, "ε2": 24}, "interband_ε2": {"0.5 eV": 18, "0.75 eV": 21, "1 eV": 22, "1.25 eV": 21, "1.5 eV": 23, "2 eV": 24, "3 eV": 20, "5 eV": 12}, "colour_CIELAB": {"L*": 77, "a*": 1, "b*": -3, "C*": 3}, "sunlight_absorbed_by_an_opaque_piece_percent": 46, "daylight_through_a_10_nm_film_percent": 18, "width_of_hyperbolic_range_eV": 0.0, "absorption_of_a_small_sphere_in_water_um2_per_um3": {"400 to 700 nm": 9.4, "700 to 1350 nm": 4.2}, "mean_interband_ε2_from_800_to_2500_nm": 21}, "structure": {"cell": {"a": 9.047, "b": 2.993, "c": 7.318, "beta": 114.38}, "sites": [["Ta", "4i", 0.0047, 0, 0.2799], ["Ni", "4i", 0.3314, 0, 0.4267], ["Au", "4i", 0.331, 0, 0.904]], "relaxed_in": "r²SCAN", "starting_structure": "a calculated one from the Alexandria database"}, "ground_state": {"method": "r²SCAN", "program": "dft", "energy_above_hull_meV_per_atom": 34, "magnetic_order": "none"}, "notes_on_the_results": {"notes": ["The free electrons' plasma energy is 3.98 eV (5.3 along b, 3.3 at 14° from c and 2.9 at 38° from a). The plasmon is given for light polarised in the direction in which the crystal conducts best. That polarisation's ε₁ first rises through zero at 1.12 eV, but with an ε₂ of 19 that is too damped to count as a plasmon. The lowest zero that is sharp, or has little loss, is the plasmon at 13.77 eV.", "Up to 8 eV, the mean ε₂ of the transitions between bands has a local peak of 26 at 2.6 eV. For light polarised in the direction in which the crystal conducts best, the ε₂ of the transitions between bands is already over 1 at 0.3 eV, the lowest energy that is looked at, so no onset is given. A clear window, in which it stays under 1 just above the plasmon, is looked for only where the plasmon lies under 5 eV.", "At 633 nm, depending on the polarisation, the reflectance runs from 49 to 54%, a contrast of 5 points.", "The absorption of a small sphere of it in water has no strong, clear peak between 0.5 and 5 eV, but rises to 46 μm² per μm³ by 5 eV. The sphere's plasmon needs ε₁ near −3.5 and a small ε₂.", "From 3.77 eV to 4.56 eV, ε₁ is negative for one polarisation and positive for another, and that is the widest of several such stretches. But to count as hyperbolic it has to be larger in size than ε₂ in both, and no such range is 0.05 eV wide. Within that stretch it comes nearest at 3.96 eV, where ε is −4.1 + 16i nearly perpendicular to the bc plane and 1.1 + 14i at 7° from c."]}, "run_times": {"this_property": ["r²SCAN single point with independent-particle optics (6 atoms, 735 k-points, 101 bands, k·p interpolation between the k-points): 2.5 min on 4 vCPUs (AMD EPYC)."]}}